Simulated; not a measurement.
{"series": "The ions of MoOₙEtCl, in the gas", "what_changes": "the number of O ligands, n", "about": "These values are gathered from the members' own records, and the series may have further members that aren't given here. A pair of members is compared in the methods that have both. The methods disagree on it if two put it in opposite orders, each by more than any stated margin, and it's otherwise too close to tell if one is within that margin. Signs are counted likewise. A percentage is null where the mean size is within the margin. Agreement between methods doesn't show that they're right.", "quantities": [{"quantity": "the vertical ionisation energy, in eV", "methods_and_checks": ["Single points in PySCF, in a triple-zeta basis with diffuse functions (quadruple zeta for CCSD(T)), on ωB97X-D3(BJ) structures, with a shared spin–orbit shift and, unless the value is vertical, zero-point energy. A member may never have been made. The check that follows covers only the members that are marked as within it. On 24 measured vertical ionisation energies of transition metals' compounds (d⁰ and d¹⁰ halides and oxides, metallocenes and two carbonyls), ωB97M-V is off by a mean of 0.22 eV (2.3%), which passes the limit of 5% that was set beforehand, as do its trends."], "members": [{"member": "MoEtCl", "note": "MoEtCl has 1 further Mo–H contact at a bonding distance (2.01 Å).", "ωB97M-V": 7.77, "PBE0-D3(BJ)": 7.86, "r²SCAN-D4": 7.94, "B2GP-PLYP-D3(BJ)": 7.85, "CCSD(T)": 7.93}, {"member": "Mo(O)EtCl", "note": "Mo(O)EtCl has 1 further Mo–C contact at a bonding distance (2.31 Å) and 1 further Mo–H contact at a bonding distance (1.81 Å). The methods disagree on the spin of Mo(O)EtCl: the triplet is lower in PBE0-D3(BJ) and r²SCAN-D4, by up to 0.09 eV. The relaxed Mo(O)EtCl is taken as the singlet in every method.", "ωB97M-V": 7.76, "PBE0-D3(BJ)": 7.55, "r²SCAN-D4": 7.37, "B2GP-PLYP-D3(BJ)": 7.53, "CCSD(T)": 7.67}, {"member": "MoO2EtCl", "ωB97M-V": 10.69, "PBE0-D3(BJ)": 10.51, "r²SCAN-D4": 10.28, "B2GP-PLYP-D3(BJ)": 10.48, "CCSD(T)": 10.62}], "agreement": {"margin": 0.05, "all methods": {"on_each_member's_sign": {"agree": 3, "disagree": 0}, "on_each_pair's_order": {"agree": 2, "disagree": 0, "too_close_to_tell": 1}}, "PBE0-D3(BJ) against ωB97M-V": {"on_each_member's_sign": {"agree": 3, "disagree": 0}, "on_each_pair's_order": {"agree": 2, "disagree": 0, "too_close_to_tell": 1}, "mean_difference": -0.1, "mean_absolute_difference_as_percent_of_the_mean_size": 1.8, "mean_absolute_difference_in_changes_between_members_as_percent_of_their_mean_size": 10.2}, "r²SCAN-D4 against ωB97M-V": {"on_each_member's_sign": {"agree": 3, "disagree": 0}, "on_each_pair's_order": {"agree": 2, "disagree": 0, "too_close_to_tell": 1}, "mean_difference": -0.21, "mean_absolute_difference_as_percent_of_the_mean_size": 3.7, "mean_absolute_difference_in_changes_between_members_as_percent_of_their_mean_size": 19.8}, "B2GP-PLYP-D3(BJ) against ωB97M-V": {"on_each_member's_sign": {"agree": 3, "disagree": 0}, "on_each_pair's_order": {"agree": 2, "disagree": 0, "too_close_to_tell": 1}, "mean_difference": -0.12, "mean_absolute_difference_as_percent_of_the_mean_size": 2.0, "mean_absolute_difference_in_changes_between_members_as_percent_of_their_mean_size": 10.6}, "CCSD(T) against ωB97M-V": {"on_each_member's_sign": {"agree": 3, "disagree": 0}, "on_each_pair's_order": {"agree": 2, "disagree": 0, "too_close_to_tell": 1}, "mean_difference": 0.0, "mean_absolute_difference_as_percent_of_the_mean_size": 1.2, "mean_absolute_difference_in_changes_between_members_as_percent_of_their_mean_size": 8.5}}}, {"quantity": "the adiabatic ionisation energy, in eV", "methods_and_checks": ["Single points in PySCF, in a triple-zeta basis with diffuse functions (quadruple zeta for CCSD(T)), on ωB97X-D3(BJ) structures, with a shared spin–orbit shift and, unless the value is vertical, zero-point energy. A member may never have been made. Each ion has the lowest form that any start reached. Other isomers weren't searched for, and may lie lower. The check that follows covers only the members that are marked as within it. On 23 measured adiabatic ionisation energies of transition metals' compounds (small oxides, carbonyls, Cp compounds and three monofluorides), ωB97M-V is off by a mean of 0.22 eV (2.9%), which passes the limit of 5% that was set beforehand, as do its trends."], "members": [{"member": "MoEtCl", "note": "MoEtCl has 1 further Mo–H contact at a bonding distance (2.01 Å).", "ωB97M-V": 7.62, "PBE0-D3(BJ)": 7.64, "r²SCAN-D4": 7.61, "B2GP-PLYP-D3(BJ)": 7.63, "CCSD(T)": 7.74}, {"member": "Mo(O)EtCl", "note": "Mo(O)EtCl has 1 further Mo–C contact at a bonding distance (2.31 Å) and 1 further Mo–H contact at a bonding distance (1.81 Å). The methods disagree on the spin of Mo(O)EtCl: the triplet is lower in PBE0-D3(BJ) and r²SCAN-D4, by up to 0.09 eV. The relaxed Mo(O)EtCl is taken as the singlet in every method.", "ωB97M-V": 7.6, "PBE0-D3(BJ)": 7.39, "r²SCAN-D4": 7.25, "B2GP-PLYP-D3(BJ)": 7.4, "CCSD(T)": 7.55}, {"member": "MoO2EtCl", "ωB97M-V": 9.93, "PBE0-D3(BJ)": 9.8, "r²SCAN-D4": 9.65, "B2GP-PLYP-D3(BJ)": 9.76, "CCSD(T)": 9.94}], "agreement": {"margin": 0.05, "all methods": {"on_each_member's_sign": {"agree": 3, "disagree": 0}, "on_each_pair's_order": {"agree": 2, "disagree": 0, "too_close_to_tell": 1}}, "PBE0-D3(BJ) against ωB97M-V": {"on_each_member's_sign": {"agree": 3, "disagree": 0}, "on_each_pair's_order": {"agree": 2, "disagree": 0, "too_close_to_tell": 1}, "mean_difference": -0.107, "mean_absolute_difference_as_percent_of_the_mean_size": 1.4, "mean_absolute_difference_in_changes_between_members_as_percent_of_their_mean_size": 9.9}, "r²SCAN-D4 against ωB97M-V": {"on_each_member's_sign": {"agree": 3, "disagree": 0}, "on_each_pair's_order": {"agree": 2, "disagree": 0, "too_close_to_tell": 1}, "mean_difference": -0.213, "mean_absolute_difference_as_percent_of_the_mean_size": 2.5, "mean_absolute_difference_in_changes_between_members_as_percent_of_their_mean_size": 14.6}, "B2GP-PLYP-D3(BJ) against ωB97M-V": {"on_each_member's_sign": {"agree": 3, "disagree": 0}, "on_each_pair's_order": {"agree": 2, "disagree": 0, "too_close_to_tell": 1}, "mean_difference": -0.12, "mean_absolute_difference_as_percent_of_the_mean_size": 1.5, "mean_absolute_difference_in_changes_between_members_as_percent_of_their_mean_size": 9.0}, "CCSD(T) against ωB97M-V": {"on_each_member's_sign": {"agree": 3, "disagree": 0}, "on_each_pair's_order": {"agree": 2, "disagree": 0, "too_close_to_tell": 1}, "mean_difference": 0.0267, "mean_absolute_difference_as_percent_of_the_mean_size": 0.7, "mean_absolute_difference_in_changes_between_members_as_percent_of_their_mean_size": 7.3}}}, {"quantity": "the adiabatic electron affinity, in eV", "methods_and_checks": ["Single points in PySCF, in a triple-zeta basis with diffuse functions (quadruple zeta for CCSD(T)), on ωB97X-D3(BJ) structures, with a shared spin–orbit shift and, unless the value is vertical, zero-point energy. A member may never have been made. Each ion has the lowest form that any start reached. Other isomers weren't searched for, and may lie lower. The check that follows covers only the members that are marked as within it. On 36 measured adiabatic electron affinities of transition metals' compounds (mostly oxides and carbonyls, with only two halides), ωB97M-V is off by a mean of 0.20 eV (9.8%), which passes the limit of 12% that was set beforehand, as do its trends."], "members": [{"member": "MoEtCl", "note": "MoEtCl has 1 further Mo–H contact at a bonding distance (2.01 Å). MoEtCl⁻ has 1 stretched or broken Mo–H bond (3.39 Å). So this value isn't comparable with an intact ion's.", "ωB97M-V": 1.06, "PBE0-D3(BJ)": 1.05, "r²SCAN-D4": 1.01, "B2GP-PLYP-D3(BJ)": 1.04, "CCSD(T)": 1.13}, {"member": "Mo(O)EtCl", "note": "Mo(O)EtCl has 1 further Mo–C contact at a bonding distance (2.31 Å) and 1 further Mo–H contact at a bonding distance (1.81 Å). Mo(O)EtCl⁻ has 1 stretched or broken C–H bond (2.64 Å). So this value isn't comparable with an intact ion's. The methods disagree on the spin of Mo(O)EtCl: the triplet is lower in PBE0-D3(BJ) and r²SCAN-D4, by up to 0.09 eV. The relaxed Mo(O)EtCl is taken as the singlet in every method.", "ωB97M-V": 2.44, "PBE0-D3(BJ)": 2.44, "r²SCAN-D4": 2.52, "B2GP-PLYP-D3(BJ)": 2.38, "CCSD(T)": 2.41}, {"member": "MoO2EtCl", "ωB97M-V": 2.27, "PBE0-D3(BJ)": 2.1, "r²SCAN-D4": 1.96, "B2GP-PLYP-D3(BJ)": 1.91, "CCSD(T)": 2.09}], "agreement": {"margin": 0.05, "all methods": {"on_each_member's_sign": {"agree": 3, "disagree": 0}, "on_each_pair's_order": {"agree": 3, "disagree": 0}}, "PBE0-D3(BJ) against ωB97M-V": {"on_each_member's_sign": {"agree": 3, "disagree": 0}, "on_each_pair's_order": {"agree": 3, "disagree": 0}, "mean_difference": -0.06, "mean_absolute_difference_as_percent_of_the_mean_size": 3.1, "mean_absolute_difference_in_changes_between_members_as_percent_of_their_mean_size": 12.3}, "r²SCAN-D4 against ωB97M-V": {"on_each_member's_sign": {"agree": 3, "disagree": 0}, "on_each_pair's_order": {"agree": 3, "disagree": 0}, "mean_difference": -0.0933, "mean_absolute_difference_as_percent_of_the_mean_size": 7.6, "mean_absolute_difference_in_changes_between_members_as_percent_of_their_mean_size": 28.3}, "B2GP-PLYP-D3(BJ) against ωB97M-V": {"on_each_member's_sign": {"agree": 3, "disagree": 0}, "on_each_pair's_order": {"agree": 3, "disagree": 0}, "mean_difference": -0.147, "mean_absolute_difference_as_percent_of_the_mean_size": 7.6, "mean_absolute_difference_in_changes_between_members_as_percent_of_their_mean_size": 24.6}, "CCSD(T) against ωB97M-V": {"on_each_member's_sign": {"agree": 3, "disagree": 0}, "on_each_pair's_order": {"agree": 3, "disagree": 0}, "mean_difference": -0.0467, "mean_absolute_difference_as_percent_of_the_mean_size": 4.9, "mean_absolute_difference_in_changes_between_members_as_percent_of_their_mean_size": 18.1}}}, {"quantity": "the peak of the total cross section for ionisation by electrons, in Å²", "methods_and_checks": ["The binary-encounter-Bethe (BEB) model, on PySCF's Hartree–Fock orbitals with its threshold moved to DFT's ionisation energy, or on G₀W₀'s levels from ωB97X-D3(BJ). Both have core potentials beyond Ne. On 1 measured peak cross section of a transition metal's compound, BEB on Hartree–Fock's levels is off by 0.30 Å² (2.0%), but that is too few to judge."], "members": [{"member": "MoEtCl", "note": "MoEtCl has 1 further Mo–H contact at a bonding distance (2.01 Å).", "BEB on Hartree–Fock's levels": 14.1, "BEB on G₀W₀'s levels": 16.3}, {"member": "Mo(O)EtCl", "note": "Mo(O)EtCl has 1 further Mo–C contact at a bonding distance (2.31 Å) and 1 further Mo–H contact at a bonding distance (1.81 Å). The methods disagree on the spin of Mo(O)EtCl: the triplet is lower in PBE0-D3(BJ) and r²SCAN-D4, by up to 0.09 eV. The relaxed Mo(O)EtCl is taken as the singlet in every method.", "BEB on Hartree–Fock's levels": 14.4, "BEB on G₀W₀'s levels": 16.4}, {"member": "MoO2EtCl", "BEB on Hartree–Fock's levels": 14.0, "BEB on G₀W₀'s levels": 16.4}], "agreement": {"BEB on G₀W₀'s levels against BEB on Hartree–Fock's levels": {"on_each_member's_sign": {"agree": 3, "disagree": 0}, "on_each_pair's_order": {"agree": 1, "disagree": 1, "too_close_to_tell": 1}, "mean_difference": 2.2, "mean_absolute_difference_as_percent_of_the_mean_size": 15.5, "mean_absolute_difference_in_changes_between_members_as_percent_of_their_mean_size": 100.0}}}, {"quantity": "the mean static electronic polarisability, in Å³", "methods_and_checks": ["ωB97M-V without its VV10 term, in PySCF, with all electrons in x2c-TZVPPall and diffuse functions. The polarisability is the electronic part alone, from the dipole in small static fields. The check that follows covers only the members that are marked as within it. On 16 measured polarisabilities (of hydrides, halides, three metallocenes and OsO4), ωB97M-V is off by a mean of 0.31 Å³ (3.6%), which passes the limit of 6% that was set beforehand, as do its trends."], "members": [{"member": "MoEtCl", "note": "MoEtCl has 1 further Mo–H contact at a bonding distance (2.01 Å).", "ωB97M-V": 12.7}, {"member": "Mo(O)EtCl", "note": "Mo(O)EtCl has 1 further Mo–C contact at a bonding distance (2.31 Å) and 1 further Mo–H contact at a bonding distance (1.81 Å). The methods disagree on the spin of Mo(O)EtCl: the triplet is lower in PBE0-D3(BJ) and r²SCAN-D4, by up to 0.09 eV. The relaxed Mo(O)EtCl is taken as the singlet in every method.", "ωB97M-V": 12.2}, {"member": "MoO2EtCl", "ωB97M-V": 12.5}]}]}